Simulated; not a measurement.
{"formula": "Bi3O5", "space_group": "C2/m", "property": "orbital make-up of the electronic states", "method": {"name": "r²SCAN, with Löwdin's projections of the states", "program": "our DFT code", "known_error": "In our tests on 61 crystals, our DFT code and VASP agreed within 0.05 eV on a centre and 1 point on a share nine times in ten, but another choice of orbitals often changes a share by 10 to 60% of itself, and typically moves a centre by 0.1 eV, or by 0.3 for an early metal's d and 0.7 for a metal's p."}, "notes": ["Our DFT code projects the states on free atoms' orbitals, made orthogonal by Löwdin's method, and our own script averages over energy, so counts and shares are approximate.", "A shell's centre is the mean energy of the middle 80% of its filled states, over all its element's atoms, and its marks are the means around their 10% and 90% points. Its count includes its share of the bonds, so a formally empty shell has one too.", "What a shell has below the lowest energy that is counted, as in the 2s bands of N, O and F, is left out, so its count can be short.", "Energies are from the Fermi level, and states are counted down to −12 eV, or −17 for Bi 6s. A shell may have gaps between its marks, so its centre is a mean and needn't be a level. Weight in a distant band can pull a mark far out, and the centre too.", "Densities of states are of both spins, and are converged to about 5%, except beside narrow peaks and in dips. Those at the Fermi level are averaged over about 0.1 eV, so beside a steep edge they take in its tail.", "The rest of the states lies in shells that aren't named, such as most elements' outer s, or in no orbital, as between the atoms.", "These states are calculated without spin–orbit coupling, which would split Bi 6p."], "caution": "The crystal's structure or ground state is in some doubt; see the notes after the results.", "structure": {"cell": {"a": 11.668, "b": 5.617, "c": 4.215, "beta": 110.04}, "sites": [["Bi", "2a", 0, 0, 0], ["Bi", "4i", 0.3188, 0, 0.2758], ["O", "2c", 0, 0, 0.5], ["O", "8j", 0.1646, 0.2492, 0.1489]], "relaxed_in": "r²SCAN", "starting_structure": "a calculated one from the Materials Project"}, "values": {"filled_shells": {"Bi 6s": {"electrons_per_atom": 1.6, "centre_eV": -9.13, "lower_mark_eV": -11.0, "upper_mark_eV": -1.7}, "Bi 6p": {"electrons_per_atom": 1.3, "centre_eV": -4.39, "lower_mark_eV": -5.8, "upper_mark_eV": -2.3}, "O 2p": {"electrons_per_atom": 5.0, "centre_eV": -3.24, "lower_mark_eV": -6.4, "upper_mark_eV": -1.6}}, "states_at_the_fermi_level_per_eV_per_atom": 0.094, "mean_states_per_eV_per_atom_in_ranges_from_the_fermi_level": {"−1.5 to 0 eV": 0.2, "−0.3 to 0 eV": 0.15, "0 to 0.3 eV": 0.078, "0 to 1.5 eV": 0.07}, "shares_at_the_fermi_level_percent": {"O 2p": 62, "Bi 6s": 25, "Bi 6p": 7, "the rest": 6}, "states_at_the_fermi_level_per_eV_per_atom_of_its_element": {"Bi 6s": 0.062, "Bi 6p": 0.019, "O 2p": 0.093}}, "ground_state": {"method": "r²SCAN", "program": "our DFT code", "energy_above_hull_meV_per_atom": 70, "magnetic_order": "none"}, "notes_on_the_results": {"notes": ["Within 1.5 eV of the Fermi level the density of states, per eV and atom and averaged over about 0.1 eV, is highest (0.52) at the lower end of that range. Within 1.5 eV of the Fermi level it is lowest (0.036) at −0.85 eV.", "The remaining notes are on the crystal's structure and ground state.", "The crystal's relaxation began in space group C2/c with 16 atoms in the primitive cell, and ended within 0.03 Å of the higher symmetry of space group C2/m.", "By the formula's charges, its Bi has a partly filled s shell, so in the real crystal those ions may split into two valences and open a gap. In our tests BaBiO₃, SrBiO₃ and BiO₂ were metals with one Bi site, but had gaps in lower forms with two."]}, "run_times": {"this_property": ["Our DFT code, r²SCAN single point with density of states (8 atoms, 441 k-points, 2,873-point k-mesh for the density of states): 19 s on 16 vCPUs (AMD EPYC)."]}}